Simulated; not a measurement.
{"formula": "SrFe2Sn2", "space_group": "Pmmn", "property": "magnetic moments under pressure", "method": {"name": "r²SCAN, from cells of slightly less and more volume with the shape and atoms relaxed, at 0 K", "program": "dft", "known_error": "In our tests of r²SCAN on three strongly magnetic metals, the net moment's fall with pressure was within 12% of the measured one in two of them, but three times too small in YFe₂, and in 29 crystals whose d ln m/d ln V was 1 or more, another meta-GGA found no magnetic order in half, and typically differed by a factor of two in the rest."}, "notes": ["The values leave out spin–orbit coupling.", "The remaining notes are on the crystal's structure and ground state.", "r²SCAN puts the magnetic metals Cr, Fe and Co too low in energy beside many of their compounds, so one that has been made can seem unstable, most of all where that element is among its competing phases.", "r²SCAN can give a metal moments that are too large, or that the real one lacks, and can choose the wrong order."], "caution": "Some of these results are doubtful; see the notes after them.", "structure": {"origin_choice": 2, "cell": {"a": 4.309, "b": 11.799, "c": 4.533}, "sites": [["Sr", "2a", 0.25, 0.25, 0.2048], ["Fe", "4e", 0.25, 0.0018, 0.823], ["Sn", "4e", 0.25, 0.6206, 0.3161]], "relaxed_in": "r²SCAN", "starting_structure": "a guess, made by putting other elements into a known structure and scaling its cell"}, "values": {"log_moment_slope_with_log_volume": 0.41, "hydrostatic_bulk_modulus_GPa": 58.0}, "ground_state": {"method": "r²SCAN", "program": "dft", "energy_above_hull_meV_per_atom": 254, "magnetic_order": "antiferromagnetic"}, "notes_on_the_results": {"notes": ["With 2% less and more volume (steps of 0.02 in ln V), and the shape and atoms relaxed, in the same magnetic order, the pressure changes by +1.21 and −1.10 GPa, which is a bulk modulus of 58.0 GPa. Each 1% of volume changes a by 0.35%, b by 0.26% and c by 0.39%.", "The integral of the spin density's size, which is 1.33 μB per atom, changes by −0.85% when squeezed and by +0.79% when stretched, so d ln m/d ln V is 0.41.", "Its elastic constants didn't settle whether the structure is mechanically stable, and these results are for it with its symmetry kept.", "The remaining notes are on the crystal's structure and ground state.", "The crystal's relaxation began in space group I4/mmm with 5 atoms in the primitive cell, and didn't keep that symmetry."]}, "run_times": {"this_property": ["r²SCAN relaxation in a fixed cell, 6 runs (20 atoms, 192 k-points, spin-polarised): from 28 s (1 step) to 58 s (4 steps) on 16 vCPUs (AMD EPYC), summing to 4.5 min."]}}